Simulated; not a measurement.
{"formula": "Ca3SeO6", "space_group": "R-3", "property": "Bader charges", "method": {"name": "r²SCAN, with Bader's analysis of the density", "program": "our DFT code", "known_error": "In our tests on over 100 crystals, our DFT code's and VASP's mean charges of an element differed by 0.01 e in the median, and by about 0.3 e at most, in perchlorates, where our DFT code's match a calculation with all the electrons."}, "notes": ["A Bader charge is not an oxidation state: in a salt it's usually smaller, and in an alloy it also counts how the atoms share the space.", "Our own script averages the atoms' charges, and gives any maximum of the density on a bond between two like atoms of a non-metal or metalloid to those atoms.", "The remaining notes are on the crystal's structure and ground state.", "The gap in r²SCAN is typically 20 to 30% too narrow, by our tests."], "values": {"mean_charges_e": {"Ca": 1.59, "Se": 2.89, "O": -1.28}, "mean_basin_volumes_Å3": {"Ca": 12.0, "Se": 6.4, "O": 14.8}}, "structure": {"cell": {"a": 9.181, "c": 10.778}, "sites": [["Ca", "18f", 0.0391, 0.2689, 0.2072], ["Se", "3a", 0, 0, 0], ["Se", "3b", 0, 0, 0.5], ["O", "18f", 0.026, 0.1716, 0.9016], ["O", "18f", 0.0264, 0.1768, 0.4063]], "relaxed_in": "r²SCAN", "starting_structure": "a calculated one from the Alexandria database"}, "ground_state": {"method": "r²SCAN", "program": "our DFT code", "energy_above_hull_meV_per_atom": 28, "magnetic_order": "none"}, "notes_on_the_results": {"notes": ["The remaining notes are on the crystal's structure and ground state.", "Another structure of this formula, one built by analogy with a form of Ca₃TeO₆, in space group P2_1/c, lies 18 meV per atom below the crystal."]}, "run_times": {"this_property": ["Our DFT code, r²SCAN single point with Bader charges (20 atoms, 160 k-points): 8 s on 16 vCPUs (AMD EPYC)."]}}